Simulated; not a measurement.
{"material": "amorphous Si₄₀Al₃₁Hf₂₉ oxynitride with 10% N", "nominal_atomic_percent": {"Al": 11.24, "Hf": 10.52, "N": 6.37, "O": 57.36, "Si": 14.51}, "how_its_cells_were_made": "The learned potential PET-MAD-S 1.6 cooled 6 melts of about 100 atoms (starting temperature 3900 to 4400 K) at 87 to 97 K/ps, with its pressure corrected to DFT's, to 45% of their starting temperature, and then to 300 K in a few ps. VASP, in r²SCAN+rVV10 without spin, then relaxed each glass's atoms and volume at 0 K. Springs kept the hot anions from pairing. So fast a quench leaves more disorder than a real glass has, and the composition may really crystallise or unmix.", "cell": "Number 6 of 6. One cell's values scatter about the glass's.", "atoms_in_the_cell": {"Al": 12, "Hf": 10, "N": 6, "O": 57, "Si": 14}, "structure": {"method": "A learned potential's quench, last relaxed in r²SCAN+rVV10 by our DFT code.", "cubic_cell_side_angstrom": 10.791, "positions_angstrom": {"Al": [[1.68, 2.42, 2.56], [5.32, 3.72, 2.68], [2.34, 10.59, 6.65], [0.22, 1.56, 6.76], [7.26, 3.68, 0.57], [3.97, 9.92, 4.34], [2.98, 2.24, 5.54], [8.57, 10.75, 8.33], [4.37, 7.62, 6.31], [1.6, 3.24, 10.24], [0.55, 0.87, 9.63], [2.8, 4.99, 1.01]], "Hf": [[7.83, 5.24, 3.72], [7.07, 8.95, 4.66], [3.08, 10.11, 1.53], [8.14, 1.25, 5.25], [8.44, 6.77, 10.6], [0.72, 7.7, 10.68], [10.41, 3.46, 4.51], [5.21, 6.62, 1.85], [6.29, 9.87, 10.73], [7.49, 4.84, 8.17]], "N": [[6.72, 8.0, 0.85], [4.25, 10.43, 10.61], [9.81, 5.44, 4.55], [6.66, 7.07, 3.49], [0.86, 6.04, 6.74], [4.71, 10.16, 2.71]], "O": [[8.36, 3.21, 4.3], [10.67, 2.56, 2.62], [1.88, 2.86, 4.24], [5.2, 4.49, 8.76], [1.96, 1.62, 6.84], [5.87, 4.4, 4.19], [10.25, 1.07, 8.28], [3.6, 7.46, 2.52], [0.17, 3.43, 6.49], [1.29, 6.82, 3.94], [3.12, 4.26, 10.16], [5.74, 2.97, 0.1], [1.83, 3.56, 1.25], [5.25, 7.69, 7.81], [8.51, 2.74, 1.19], [9.43, 9.35, 7.72], [9.52, 8.51, 0.58], [0.04, 2.16, 10.78], [4.34, 6.05, 5.59], [3.13, 6.1, 8.26], [2.43, 9.25, 3.9], [7.09, 2.93, 8.67], [9.35, 4.88, 7.75], [1.77, 6.31, 0.72], [4.09, 4.84, 2.18], [4.64, 1.73, 8.81], [2.69, 8.14, 6.59], [8.31, 9.02, 3.02], [10.35, 8.03, 5.48], [7.8, 0.96, 7.08], [8.5, 10.67, 10.15], [5.06, 8.9, 5.25], [4.53, 6.26, 10.7], [0.85, 4.06, 8.89], [7.55, 6.95, 8.74], [2.21, 1.51, 9.75], [8.62, 6.4, 1.94], [8.84, 10.08, 5.28], [1.39, 7.91, 8.86], [10.1, 1.55, 5.25], [7.73, 4.95, 10.28], [3.08, 10.4, 8.19], [6.79, 0.34, 1.35], [0.35, 10.12, 10.41], [2.23, 0.93, 1.97], [3.46, 0.46, 5.35], [6.73, 0.27, 4.1], [0.6, 10.34, 6.31], [6.89, 9.56, 8.71], [7.4, 8.11, 6.39], [4.25, 3.37, 5.93], [10.21, 6.38, 10.08], [1.51, 8.66, 1.69], [5.27, 2.04, 2.81], [6.68, 4.64, 1.96], [6.58, 4.92, 6.42], [9.74, 0.37, 1.59]], "Si": [[5.15, 4.68, 5.64], [1.97, 7.08, 7.61], [5.6, 2.93, 9.29], [0.17, 6.56, 5.18], [7.72, 7.76, 2.27], [4.0, 5.42, 9.41], [9.87, 1.97, 1.32], [5.88, 0.57, 2.67], [6.78, 8.13, 7.88], [10.03, 9.41, 6.23], [3.59, 0.58, 9.33], [2.1, 7.91, 3.06], [9.66, 10.11, 0.37], [0.16, 4.66, 7.58]]}}, "density": {"method": "The volume that VASP's r²SCAN+rVV10 gave after the learned potential's quench.", "known_error": "It was 4% from the measured density (root mean square) in 45 oxide glasses and dense films.", "g_per_cm3": 4.62}, "thermal_conductivity": {"method": "Calculated by the harmonic theory of Allen and Feldman, in r²SCAN+rVV10 without spin, by our plane-wave PAW DFT code. That relaxed the cell's atoms again at its volume, to 0.003 eV/Å, and found its force constants by perturbation theory, at 500 eV and Γ. They were interpolated to 4×4×4 wavevectors, with the long-ranged forces of the Born charges. A mode's diffusivity sums its couplings to the others by the heat flux, and we gave that sum's delta function a Gaussian's standard deviation of 1.4 meV, which is four spacings of the lower half of the modes. The modes have Bose–Einstein statistics, and the structure is frozen at every temperature. Anharmonicity, the long free paths of sound waves, any electrons' heat and a film's interfaces are left out.", "known_error": "It usually reads low, and it failed its check on films. For about 55 bulk oxide glasses at room temperature, it gave a median 0.8 of the measured value, and 0.65 to 1.1 for eight in ten. About a quarter of those were measured as diffusivities, which we multiplied by our own heat capacities. For 19 oxide and nitride films the median was 0.8 too, but that range was 0.5 to 1.6, and it predicted the changes between one laboratory's films no better than assuming none. In–Zn and In–Ga–Zn oxides read 0.45 to 0.75, and no oxide of Hf or Zr could be checked. Other temperatures are nearly unchecked, and the cold values can be much lower still, as Si₃N₄'s was at 100 K.", "at_300_k_w_per_m_k": 0.748, "along_x_y_and_z_at_300_k_w_per_m_k": [0.722, 0.774, 0.749], "by_temperature_w_per_m_k": {"100 K": 0.358, "150 K": 0.5, "200 K": 0.606, "250 K": 0.687, "300 K": 0.748, "400 K": 0.833, "500 K": 0.885, "600 K": 0.919}}, "dielectric_response": {"method": "Perturbation theory in r²SCAN+rVV10 by our DFT code, on a shifted 2×2×2 mesh, with the ions' part from the harmonic modes at Γ. One soft mode can dominate that part in a cell.", "known_error": "These weren't themselves checked against measurements. In 356 oxide cells both constants were a median 2% above those of a method in VASP, whose static constant erred by about 25% against measured oxides. That one was 1.6 to 1.8 times too high for five of nine films with much La or Zr, and only 0.4 to 0.6 of the four highest measured constants, those of Nb₂O₅, SrTa₂O₆, LaLuO₃ and a bismuth borate.", "electronic_dielectric_constant": 3.11, "static_dielectric_constant": 8.7, "mean_born_charges_e": {"Al": 2.86, "Hf": 4.31, "N": -2.44, "O": -1.93, "Si": 3.37}}, "run_times": ["r²SCAN+rVV10 relaxation, perturbation theory with a field and Allen–Feldman sums in our DFT code (99 atoms): 565 s on 16 vCPUs (Intel Xeon)."]}